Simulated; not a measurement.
{"formula": "ZnPdF5", "space_group": "C2/c", "property": "orbital make-up of the electronic states", "method": {"name": "r²SCAN, with Löwdin's projections of the states", "program": "our DFT code", "known_error": "In our tests on 61 crystals, our DFT code and VASP agreed within 0.05 eV on a centre and 1 point on a share nine times in ten, but another choice of orbitals often changes a share by 10 to 60% of itself, and typically moves a centre by 0.1 eV, or by 0.3 for an early metal's d and 0.7 for a metal's p."}, "notes": ["Our DFT code projects the states on free atoms' orbitals, made orthogonal by Löwdin's method, and our own script averages over energy, so counts and shares are approximate.", "A shell's centre is the mean energy of the middle 80% of its filled states, over all its element's atoms, and its marks are the means around their 10% and 90% points. Its count includes its share of the bonds, so a formally empty shell has one too.", "What a shell has below the lowest energy that is counted, as in the 2s bands of N, O and F, is left out, so its count can be short.", "In our tests against measurement (in arXiv:1505.05245 and arXiv:2007.11150), r²SCAN put the d states of Zn and Cd 1.6 to 3.2 eV too high.", "Energies are from the valence-band top, and states are counted down to −12 eV, or −17 for Zn 3d. A shell may have gaps between its marks, so its centre is a mean and needn't be a level. Weight in a distant band can pull a mark far out, and the centre too.", "The shares of the highest filled and the lowest empty state are means over any states that are degenerate with them. Those within 0.3 eV can differ, since a flatter band nearby can outweigh that state.", "The rest of the states lies in shells that aren't named, such as most elements' outer s, or in no orbital, as between the atoms. Most metals' empty p shells aren't projected on, so their neighbours' counts and shares take in part of that weight.", "The remaining notes are on the crystal's structure and ground state.", "r²SCAN can choose the wrong magnetic order, or give one to a crystal that really has none."], "caution": "The crystal's structure or ground state is in some doubt; see the notes after the results.", "values": {"filled_shells": {"Zn 3d": {"electrons_per_atom": 9.9, "centre_eV": -4.43, "lower_mark_eV": -6.0, "upper_mark_eV": -2.5}, "Pd 4d": {"electrons_per_atom": 7.9, "centre_eV": -2.84, "lower_mark_eV": -6.3, "upper_mark_eV": -0.8}, "F 2p": {"electrons_per_atom": 5.6, "centre_eV": -3.98, "lower_mark_eV": -6.2, "upper_mark_eV": -1.8}}, "shares_within_0.3_eV_of_the_valence_band_top_percent": {"Pd 4d": 55, "F 2p": 39, "Zn 3d": 1, "the rest": 5}, "shares_within_0.3_eV_of_the_conduction_band_bottom_percent": {"Pd 4d": 61, "F 2p": 34, "the rest": 5}, "shares_of_the_highest_filled_state_percent": {"Pd 4d": 52, "F 2p": 42, "Zn 3d": 1, "the rest": 4}, "shares_of_the_lowest_empty_state_percent": {"Pd 4d": 58, "F 2p": 33, "the rest": 8}}, "structure": {"cell": {"a": 8.076, "b": 6.498, "c": 8.083, "beta": 115.07}, "sites": [["Zn", "4e", 0, 0.1062, 0.25], ["Pd", "4c", 0.25, 0.25, 0], ["F", "4e", 0, 0.7865, 0.25], ["F", "8f", 0.1148, 0.2985, 0.1477], ["F", "8f", 0.1994, 0.0442, 0.4941]], "relaxed_in": "r²SCAN", "starting_structure": "a calculated one from the Alexandria database"}, "ground_state": {"method": "r²SCAN", "program": "our DFT code", "energy_above_hull_meV_per_atom": 70, "magnetic_order": "antiferromagnetic"}, "notes_on_the_results": {"notes": ["The remaining notes are on the crystal's structure and ground state.", "Another structure of this formula, one built by analogy with a form of ZnNiF₅, in space group P-1, lies 10 meV per atom below the crystal.", "Without a U, the gap in r²SCAN of a compound with moments on an open d shell can be several times too narrow."]}, "run_times": {"this_property": ["Our DFT code, r²SCAN single point with density of states (14 atoms, 6×6×6 k-mesh, 12×12×12 k-mesh for the density of states, spin-polarised): 2.4 min on 16 vCPUs (AMD EPYC)."]}}